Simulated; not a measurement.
{"title": "CF₃• taking H from (*Ge)₂(*SiH)GeH, on Si₀.₅Ge₀.₅(100)-(2×1), with one H on each dimer atom", "sort": "abstraction by a radical", "process": "chemical etching, by neutral molecules or atoms in a vacuum, with no ions, light or solvent", "equation": "(*Ge)₂(*SiH)GeH + CF₃(g) → (*Ge)₂(*SiH)Ge• + CHF₃(g)", "notation": "A star marks an atom that is bound to the rest of the solid, a dot a dangling bond, and (g) one molecule or atom in the gas.", "surface": "Si₀.₅Ge₀.₅(100)-(2×1), with one H on each dimer atom.", "molecules": ["CF₃, trifluoromethyl radical"], "series": [{"series": "A radical takes an atom from the surface (the surface: Si₀.₅Ge₀.₅(100)-(2×1), with one H on each dimer atom; the site: 1; the bond: to H; the atom's end groups: H; the atom's bonds to the solid: 3)", "what_changes": "the etchant", "here": "CF₃"}, {"series": "A radical takes an atom from the surface (the etchant: CF₃; the atom's end groups: H; the atom's bonds to the solid: 3; the kind of bond: an end group's)", "what_changes": "the surface and its site", "here": "Si₀.₅Ge₀.₅(100)-(2×1), with one H on each dimer atom; site 1; (*Ge)₂(*SiH)GeH; bond to H"}], "method": {"slab": "The slab was cut from the bulk crystal, with 7 atomic layers and an H-capped back. The lowest 2 layers and their H are held. For this record DFT relaxed all but the 32 held atoms of the slab's 80 (Ge₂₈Si₂₈H₂₄), in a periodic cell of 11.07 by 11.07 Å at 90° (1.22 nm²) that is 27.5 Å high.", "dft": "Plane-wave PAW DFT, with a cutoff of 570 eV (around which the plane waves fade out), a 2×2 mesh of k-points shifted from Γ by 0.5 and 0.5 of a step, Gaussian smearing of 0.01 eV and a dipole correction. Each gas is one molecule in a box, at the same cutoff. Structures were converged on r²SCAN+rVV10's own forces, to 0.03 eV/Å unless a doubt says otherwise, by our optimiser, in which a learned potential only chooses the next point. Each energy is then a single point with a search for lower electronic states, magnetic ones included. The values in HSE06-D3(BJ), rev-vdW-DF2 and RPBE are such single points on r²SCAN+rVV10's structures, and not those methods' own minima or saddles. RPBE has no dispersion term, so can put a state that dispersion binds, as it does a large adsorbed molecule, far too high.", "search": "Paths were searched with the potential PET-MAD (PET-MAD-S 1.6, learned from r²SCAN without spin), with D3(BJ) added. From 1 choice of reacting atoms it relaxed 80 poses with the bonds half made, tried to climb from 16 of them to saddles, and drove the bonds from 10 other starts, and found 10 paths, repeats included. One of the lowest paths was then tried in DFT. A lower path, or another reaction altogether, may exist. Any barrier between the gas and the path's start wasn't searched for in DFT. Beside those counts, a second search from 37 new starts, with another learned potential, offered DFT one further path. The lowest product was also sought by a second search, from new starts.", "clusters": "A value “on a cluster” is the slab's in HSE06-D3(BJ), plus the named method's less HSE06-D3(BJ)'s on CH10F3Ge3Si, which is cut from each structure around the reacting atoms, with H on its 8 cut bonds. A gas is its own cluster. Those runs are the DFT code's, all-electron and scalar-relativistic, with the functionals in x2c-TZVPPall with added diffuse functions, and with no counterpoise correction. CCSD(T) is on restricted Hartree–Fock orbitals, with a frozen core and frozen natural orbitals, in x2c-TZVPPall, and MP2 adds the step to x2c-QZVPPall with diffuse functions, without extrapolating. Whatever the cluster leaves out, such as most of a molecule's binding by dispersion, stays the hybrid's. As a test of the cut, the change from r²SCAN+rVV10 to HSE06-D3(BJ) in the reaction energy differs by 0.02 eV between cluster and slab, or 2% of that value.", "zero_point_terms": "They are harmonic, from the vibrations of 10 atoms at and around the reacting bonds, with all the others held."}, "known_errors": ["For five abstractions of H from silanes and germane by H or Br atoms in the gas, whose measured activation energies are 0.03 to 0.22 eV, r²SCAN+rVV10 and HSE06-D3(BJ) gave no barrier, and CCSD(T) on r²SCAN+rVV10's paths was 67% too low, so all missed our mark.", "In a random 44 steps with a whole barrier, a harder search from another seed moved that by a mean 0.04 eV (3%), and lowered no highest saddle by over 0.05 eV, but in two it found only a barrier 0.3 or 0.5 eV (5 or 48%) higher. Of eight with a partial or stray path, it lowered one by 1.05 eV (75% of those barriers' mean). Of 11 with no barrier, it gave a saddle in one. ", "Energies are electronic ones, extrapolated to no smearing, with no zero-point, thermal or entropy terms and no spin–orbit coupling. They hold for this slab and coverage, and the slab's size wasn't varied for this case."], "doubts": ["Semilocal DFT spreads an unpaired electron too widely, which usually lowers a radical's barriers, and can remove them.", "The alloy is one random arrangement, with each layer half Ge and every dimer Si–Ge, whereas Ge gathers at a real face."], "reacting_bonds": {"mechanism_searched": "The radical takes H from Ge, and leaves with it.", "site_and_mechanism": "directly", "bonds_to_form": ["C81–H76"], "bonds_to_break": ["Ge52–H76"]}, "outcome": "No barrier was found along this path. DFT followed it downhill to the reacted state. It starts 0.08 eV below the reactants apart, with the gas's nearest atom 2.7 Å from one of the surface's. The gas can also stay whole, as the adsorbed complex, and the barrier from that is unknown. The step's largest rise is from the path's end to the products apart.", "values": [{"quantity": "barrier from the path's start to its end", "definition": "No saddle was found, in r²SCAN+rVV10. The other methods didn't test that.", "eV": {"r²SCAN+rVV10": 0.0}}, {"quantity": "largest rise", "definition": "Each method's own largest rise from one state to a later one, between the reactants and the products, among the states that it calculated. In r²SCAN+rVV10 it's from the path's end to the products apart.", "eV": {"r²SCAN+rVV10": 0.18, "CCSD(T) on a cluster": 0.16, "HSE06-D3(BJ)": 0.17, "rev-vdW-DF2": 0.15, "RPBE": 0.0, "ωB97M-V on a cluster": 0.16}, "agreement": "The slab's 3 methods with dispersion span 0.03 eV, or 17% of r²SCAN+rVV10's value.", "zero_point_term_to_add_eV": {"r²SCAN+rVV10": -0.01}}, {"quantity": "adsorption energy", "definition": "The energy of the adsorbed complex less that of the reactants apart. It's negative where the gas binds, before it reacts. Only places near the reacting sites were searched.", "eV": {"r²SCAN+rVV10": -0.19, "CCSD(T) on a cluster": -0.14, "HSE06-D3(BJ)": -0.15, "rev-vdW-DF2": -0.14, "RPBE": 0.18, "ωB97M-V on a cluster": -0.15}, "agreement": "The slab's 3 methods with dispersion agree on the sign, and span 0.05 eV, or 26% of r²SCAN+rVV10's value. RPBE, without dispersion, has the opposite sign to r²SCAN+rVV10.", "zero_point_term_to_add_eV": {"r²SCAN+rVV10": 0.02}}, {"quantity": "reaction energy", "definition": "The energy of the products apart less that of the reactants apart. It's negative where the step releases energy. The surface after was relaxed from this path's end, and may not be in its lowest form.", "eV": {"r²SCAN+rVV10": -1.45, "CCSD(T) on a cluster": -1.59, "HSE06-D3(BJ)": -1.54, "rev-vdW-DF2": -1.59, "RPBE": -1.55, "ωB97M-V on a cluster": -1.63}, "agreement": "The slab's 3 methods with dispersion agree on the sign, and span 0.14 eV, or 10% of r²SCAN+rVV10's value. RPBE, without dispersion, has the same sign as r²SCAN+rVV10.", "zero_point_term_to_add_eV": {"r²SCAN+rVV10": 0.15}}, {"quantity": "reaction energy before anything leaves", "definition": "The energy of the path's end less that of the reactants apart.", "eV": {"r²SCAN+rVV10": -1.62, "CCSD(T) on a cluster": -1.75, "HSE06-D3(BJ)": -1.71, "rev-vdW-DF2": -1.73, "RPBE": -1.42, "ωB97M-V on a cluster": -1.79}, "agreement": "The slab's 3 methods with dispersion agree on the sign, and span 0.11 eV, or 7% of r²SCAN+rVV10's value. RPBE, without dispersion, has the same sign as r²SCAN+rVV10.", "zero_point_term_to_add_eV": {"r²SCAN+rVV10": 0.16}}, {"quantity": "desorption energy of what leaves", "definition": "The energy of the products apart less that of the path's end. It includes the surface's relaxation afterwards, and no barrier to it was searched for.", "eV": {"r²SCAN+rVV10": 0.18, "CCSD(T) on a cluster": 0.16, "HSE06-D3(BJ)": 0.17, "rev-vdW-DF2": 0.15, "RPBE": -0.13, "ωB97M-V on a cluster": 0.16}, "agreement": "The slab's 3 methods with dispersion agree on the sign, and span 0.03 eV, or 17% of r²SCAN+rVV10's value. RPBE, without dispersion, has the opposite sign to r²SCAN+rVV10.", "zero_point_term_to_add_eV": {"r²SCAN+rVV10": -0.01}}], "notes": ["A separate search over sites and conformers found no product of this equation alone that lies more than 0.05 eV below this path's."], "states": {"about": "All of these are r²SCAN+rVV10's, unless a key names another method. An atom's number is its place in the cell, and a bonded neighbour is any atom within about 1.3 times the sum of the covalent radii, which at a saddle can be a mere contact. Energies count from the surface before the step, with any arriving gas far away. Stiff vibrations are the harmonic ones above 1300 cm⁻¹, of the atoms around the reacting bonds alone. Bader's charges are left out where their basins were doubtful, and on a slab with covalent bonds between like atoms, where their signs can mislead. Löwdin's are on another scale, and are too positive by the electrons that their orbitals miss, as their mean shows. Atoms' moments are Hirshfeld's. A slab's gap and edges are those of the whole thin slab at its k-points, surface states and underside included, so they aren't the material's own. Those points omit Γ, so they can overstate even the slab's gap, and serve only to compare states. Where a molecule has no bound empty level, its LUMO is a state of its box. The dipole is the whole cell's, and is positive where its positive end is on top.", "in_order": [{"state": "the surface before the step", "is": "a minimum", "lengths_Å": {"Ge52–H76": 1.54}, "stiff_vibrations_per_cm": [2055, 2159], "bonded_neighbours_Å": {"Ge52": "H76 1.54, Ge44 2.44, Ge45 2.45, Si49 2.45", "H76": "Ge52 1.54"}, "loewdin_charges_e": {"Ge52": 0.08, "H76": -0.02, "mean of all atoms": 0.03}, "gap_eV": {"r²SCAN+rVV10": 1.68, "HSE06-D3(BJ)": 2.07}, "band_edges_from_the_vacuum_eV": {"r²SCAN+rVV10": {"highest_filled": -5.06, "lowest_empty": -3.38}, "HSE06-D3(BJ)": {"highest_filled": -5.27, "lowest_empty": -3.2}}, "dipole_e_Å": 0.01}, {"state": "the arriving gas", "is": "a molecule of CF₃", "bonded_neighbours_Å": {"C81": "F83 1.32, F84 1.32, F82 1.32"}, "loewdin_charges_e": {"C81": 0.85, "mean of all atoms": 0.06}, "moments_muB": {"molecule": 1.0, "C81": 0.66, "F82": 0.11, "F83": 0.11, "F84": 0.11}, "homo_lumo_gap_eV": {"r²SCAN+rVV10": 3.85, "HSE06-D3(BJ)": 4.78}}, {"state": "the adsorbed complex", "is": "a minimum off the path, the lowest that was found with the gas whole, which may lie at another site", "energy_eV": -0.19, "lengths_Å": {"F82–Ge45": 3.41, "F82–Si48": 3.41}, "stiff_vibrations_per_cm": [2046, 2158], "bonded_neighbours_Å": {"Ge45": "Si53 2.39, Si37 2.40, Si40 2.44, Ge52 2.45", "Si48": "Si35 2.36, Si55 2.36, Si40 2.40, Ge56 2.41", "F82": "C81 1.32"}, "loewdin_charges_e": {"Ge45": -0.07, "Si48": 0.04, "F82": -0.21, "mean of all atoms": 0.03}, "moments_muB": {"cell": 1.0, "C81": 0.64, "F83": 0.11, "F84": 0.11, "F82": 0.11}, "gap_eV": {"r²SCAN+rVV10": 1.68, "HSE06-D3(BJ)": 2.07}, "dipole_e_Å": 0.01}, {"state": "the path's start", "is": "no minimum, but the point from which DFT's free relaxation began, as the potential's search placed it", "energy_eV": -0.08, "lengths_Å": {"C81–H76": 2.75, "Ge52–H76": 1.54}}, {"state": "the path's end", "is": "a minimum", "energy_eV": -1.62, "lengths_Å": {"C81–H76": 1.09, "Ge52–H76": 3.45}, "stiff_vibrations_per_cm": [1368, 1376, 2163, 3077], "bonded_neighbours_Å": {"Ge52": "Ge44 2.45, Ge45 2.46, Si49 2.46", "H76": "C81 1.09", "C81": "H76 1.09, F84 1.34, F82 1.34, F83 1.34"}, "loewdin_charges_e": {"Ge52": -0.01, "H76": 0.18, "C81": 0.81, "mean of all atoms": 0.03}, "moments_muB": {"cell": 1.0, "Ge52": 0.53}, "gap_eV": {"r²SCAN+rVV10": 0.89, "HSE06-D3(BJ)": 1.24}, "dipole_e_Å": -0.21}, {"state": "the surface after the step", "is": "a minimum", "stiff_vibrations_per_cm": [2160], "bonded_neighbours_Å": {"Ge52": "Ge44 2.45, Ge45 2.45, Si49 2.46"}, "loewdin_charges_e": {"Ge52": 0.0, "mean of all atoms": 0.03}, "moments_muB": {"cell": 1.0, "Ge52": 0.55}, "gap_eV": {"r²SCAN+rVV10": 0.9, "HSE06-D3(BJ)": 1.24}, "band_edges_from_the_vacuum_eV": {"r²SCAN+rVV10": {"highest_filled": -4.99, "lowest_empty": -4.09}, "HSE06-D3(BJ)": {"highest_filled": -5.15, "lowest_empty": -3.91}}, "dipole_e_Å": -0.01}, {"state": "the leaving gas", "is": "a molecule of CHF₃", "lengths_Å": {"C81–H76": 1.09}, "stiff_vibrations_per_cm": [1378, 1379, 3104], "bonded_neighbours_Å": {"H76": "C81 1.09", "C81": "H76 1.09, F82 1.34, F84 1.34, F83 1.34"}, "loewdin_charges_e": {"H76": 0.21, "C81": 0.82, "mean of all atoms": 0.06}, "homo_lumo_gap_eV": {"r²SCAN+rVV10": 9.86, "HSE06-D3(BJ)": 10.66}}]}, "structures": {"about": "Positions in Å of the reacting groups and the atoms that hold them, with the vacuum along +z. The minima and saddles are r²SCAN+rVV10's. The slab is periodic in its plane, so two bonded atoms may be printed a cell apart.", "the path's start": "Ge44 6.83 1.44 13.93; Ge45 9.63 4.24 13.85; Si49 6.07 5.08 15.12; Ge52 7.78 3.32 15.16; H76 8.18 2.97 16.61; C81 8.27 2.41 19.30; F82 8.04 3.65 19.68; F83 7.27 1.62 19.63; F84 9.41 1.96 19.78", "the path's end": "Ge44 6.83 1.43 13.94; Ge45 9.64 4.23 13.85; Si49 6.05 5.09 15.11; Ge52 7.77 3.33 15.17; H76 10.80 2.70 16.69; C81 10.49 2.51 17.72; F82 10.02 3.62 18.28; F83 9.52 1.58 17.75; F84 11.52 2.06 18.45"}, "run_times": ["search for the step's paths with the learned potential PET-MAD and D3(BJ) (84 atoms): 561 s on 16 vCPUs (AMD EPYC).", "starts for a second search with the learned potential PET-MAD and D3(BJ) (84 atoms): 245 s on 8 vCPUs (AMD EPYC).", "searches for saddles and their ends with a learned potential, and not DFT (84 atoms): 48 s on one shared H100.", "single points on a second search's paths with the learned potential PET-MAD and D3(BJ) (84 atoms): 111 s on 4 vCPUs (AMD EPYC).", "r²SCAN+rVV10 relaxation, with the learned potential PET-MAD choosing the steps, 5 runs (79 to 84 atoms): 44 to 398 s each on 16 vCPUs (AMD EPYC).", "r²SCAN+rVV10 single point, with a search for lower electronic states, 7 runs (79 to 84 atoms): 79 to 437 s each on 16 vCPUs (AMD EPYC, Intel Xeon).", "r²SCAN+rVV10 relaxation of a molecule in the DFT code, with the learned potential PET-MAD choosing the steps, 4 runs (4 to 5 atoms): 15 to 47 s each on 8 vCPUs (AMD EPYC).", "r²SCAN+rVV10 single point of a molecule in the DFT code, with a search for lower electronic states, 3 runs (4 to 5 atoms): 18 to 22 s each on 8 vCPUs (AMD EPYC).", "r²SCAN+rVV10 search for saddles and their ends in the DFT code, with the learned potential PET-MAD choosing the steps (84 atoms): 551 s on 16 vCPUs (AMD EPYC).", "search for the lowest product with the learned potential PET-MAD and D3(BJ) (84 atoms): 76 s on 16 vCPUs (AMD EPYC).", "first guesses at the step's saddles with the learned potential PET-MAD and D3(BJ) (84 atoms): 249 s on 16 vCPUs (AMD EPYC).", "relaxations with a learned potential, and not DFT (79 atoms): 5 s on one shared H100.", "checks of the proposed structures with the learned potential PET-MAD and D3(BJ) (84 atoms): 35 s on 8 vCPUs (AMD EPYC).", "rev-vdW-DF2 single point of a molecule in the DFT code, with a search for lower electronic states, 2 runs (4 to 5 atoms): 12 to 17 s each on 8 vCPUs (AMD EPYC).", "RPBE single point of a molecule in the DFT code, with a search for lower electronic states, 2 runs (4 to 5 atoms): 8 to 12 s each on 8 vCPUs (AMD EPYC).", "HSE06-D3(BJ) single point of a molecule in the DFT code, with a search for lower electronic states, 2 runs (4 to 5 atoms): 16 s each on 8 vCPUs (AMD EPYC).", "rev-vdW-DF2 single point, with a search for lower electronic states (80 atoms): 51 s on 16 vCPUs (AMD EPYC).", "RPBE single point, with a search for lower electronic states (80 atoms): 43 s on 16 vCPUs (AMD EPYC).", "HSE06-D3(BJ) single point, with a search for lower electronic states (80 atoms): 24 s on one H200.", "rev-vdW-DF2 single points on 3 structures in the DFT code, with a search for lower electronic states (84 atoms): 280 s on 16 vCPUs (AMD EPYC).", "RPBE single points on 3 structures in the DFT code, with a search for lower electronic states (84 atoms): 235 s on 16 vCPUs (AMD EPYC).", "HSE06-D3(BJ) single points on 3 structures in the DFT code, with a search for lower electronic states (84 atoms): 59 s on one H200.", "r²SCAN+rVV10 force constants by finite differences in the DFT code, 4 runs (79 to 84 atoms): 300 to 1,398 s each on 16 vCPUs (AMD EPYC).", "r²SCAN+rVV10 force constants by finite differences in the DFT code, 2 runs (4 to 5 atoms): 58 to 129 s each on 8 vCPUs (AMD EPYC).", "single points of a molecule or a capped cluster in HSE06-D3(BJ), ωB97M-V, r²SCAN+rVV10, in a triple-zeta basis, in the DFT code, 6 runs (4 to 18 atoms): 4 to 28 s each on 8 vCPUs (AMD EPYC).", "CCSD(T) of a molecule or a capped cluster in a triple-zeta basis, with MP2 in a quadruple-zeta one, in the DFT code, 2 runs (13 to 14 atoms): 29 to 117 s each on 16 vCPUs (AMD EPYC).", "CCSD(T) of a molecule or a capped cluster in a triple-zeta basis, with MP2 in a quadruple-zeta one, in the DFT code, 2 runs (4 to 5 atoms): 7 to 14 s each on 8 vCPUs (AMD EPYC).", "CCSD(T) of a molecule or a capped cluster in a triple-zeta basis, with MP2 in a quadruple-zeta one, in the DFT code, 2 runs (18 atoms): 94 to 159 s each on 32 vCPUs (AMD EPYC)."]}